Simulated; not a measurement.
{"formula": "NaAgTiCl6", "space_group": "P312", "property": "orbital make-up of the electronic states", "method": {"name": "r²SCAN+rVV10, with Löwdin's projections of the states", "program": "our DFT code", "known_error": "In our tests on 61 crystals, our DFT code and VASP agreed within 0.05 eV on a centre and 1 point on a share nine times in ten, but another choice of orbitals often changes a share by 10 to 60% of itself, and typically moves a centre by 0.1 eV, or by 0.3 for an early metal's d and 0.7 for a metal's p."}, "notes": ["Our DFT code projects the states on free atoms' orbitals, made orthogonal by Löwdin's method, and our own script averages over energy, so counts and shares are approximate.", "A shell's centre is the mean energy of the middle 80% of its filled states, over all its element's atoms, and its marks are the means around their 10% and 90% points. Its count includes its share of the bonds, so a formally empty shell has one too.", "Energies are from the valence-band top, and states are counted down to −12 eV, or −17 for Ti 3d and Cl 3p. A shell may have gaps between its marks, so its centre is a mean and needn't be a level. Weight in a distant band can pull a mark far out, and the centre too.", "The shares of the highest filled and the lowest empty state are means over any states that are degenerate with them. Those within 0.3 eV can differ, since a flatter band nearby can outweigh that state.", "The rest of the states lies in shells that aren't named, such as most elements' outer s, or in no orbital, as between the atoms. Most metals' empty p shells aren't projected on, so their neighbours' counts and shares take in part of that weight.", "The remaining notes are on the crystal's structure and ground state.", "r²SCAN+rVV10 puts Cu's and Ag's filled d levels too high, so such a compound's gap is typically 1 to 2 eV too narrow, and can close."], "structure": {"cell": {"a": 6.545, "c": 5.843}, "sites": [["Na", "1a", 0, 0, 0], ["Ag", "1d", "1/3", "2/3", 0.5], ["Ti", "1f", "2/3", "1/3", 0.5], ["Cl", "6l", 0.3744, 0.0401, 0.7344]], "relaxed_in": "r²SCAN+rVV10", "starting_structure": "a calculated one from the Alexandria database"}, "values": {"filled_shells": {"Ag 4d": {"electrons_per_atom": 9.9, "centre_eV": -1.68, "lower_mark_eV": -3.5, "upper_mark_eV": -0.2}, "Ti 3d": {"electrons_per_atom": 2.4, "centre_eV": null, "lower_mark_eV": null, "upper_mark_eV": -2.0}, "Cl 3p": {"electrons_per_atom": 5.5, "centre_eV": -2.84, "lower_mark_eV": -4.2, "upper_mark_eV": -1.1}}, "shares_within_0.3_eV_of_the_valence_band_top_percent": {"Ag 4d": 50, "Cl 3p": 46, "Ti 3d": 3, "the rest": 1}, "shares_within_0.3_eV_of_the_conduction_band_bottom_percent": {"Ti 3d": 81, "Cl 3p": 16, "Ag 4d": 1, "the rest": 3}, "shares_of_the_highest_filled_state_percent": {"Cl 3p": 51, "Ag 4d": 46, "Ti 3d": 2, "the rest": 1}, "shares_of_the_lowest_empty_state_percent": {"Ti 3d": 84, "Cl 3p": 11, "the rest": 5}}, "ground_state": {"method": "r²SCAN+rVV10", "program": "our DFT code", "energy_above_hull_meV_per_atom": 31, "magnetic_order": "none"}, "notes_on_the_results": {"notes": ["Part of Ti 3d lies far down, among the s bands, which pull its lower mark down to −8.9 eV, and can pull its centre too, which comes out at −3.74 eV, so neither is given as a value."]}, "run_times": {"this_property": ["Our DFT code, r²SCAN+rVV10 single point with density of states (9 atoms, 5×5×5 k-mesh, 10×10×10 k-mesh for the density of states): 14 s on 16 vCPUs (AMD EPYC)."]}}